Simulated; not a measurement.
{"formula": "Tl2Cu2ThTe4", "space_group": "C2/m", "property": "orbital make-up of the electronic states", "method": {"name": "r²SCAN+rVV10, with Löwdin's projections of the states", "program": "our DFT code", "known_error": "In our tests on 61 crystals, our DFT code and VASP agreed within 0.05 eV on a centre and 1 point on a share nine times in ten, but another choice of orbitals often changes a share by 10 to 60% of itself, and typically moves a centre by 0.1 eV, or by 0.3 for an early metal's d and 0.7 for a metal's p."}, "notes": ["Our DFT code projects the states on free atoms' orbitals, made orthogonal by Löwdin's method, and our own script averages over energy, so counts and shares are approximate.", "A shell's centre is the mean energy of the middle 80% of its filled states, over all its element's atoms, and its marks are the means around their 10% and 90% points. Its count includes its share of the bonds, so a formally empty shell has one too.", "The shares of the highest filled and the lowest empty state are means over any states that are degenerate with them. Those within 0.3 eV can differ, since a flatter band nearby can outweigh that state.", "In reality the 5f states of Th are much changed by spin–orbit coupling and by correlation, which are left out, so their figures are only a rough guide.", "The rest of the states lies in shells that aren't named, such as most elements' outer s, or in no orbital, as between the atoms. Most metals' empty p shells aren't projected on, so their neighbours' counts and shares take in part of that weight.", "The d shell of Th is wide enough to take in part of the neighbours' states, so its weight in the filled states can be too high.", "The f shell of Th is empty in the free atom, so its count is mixed in from other states, and its weight in the filled states depends much on the projection.", "r²SCAN puts the empty f levels of Th too low, so their share of the lowest empty states can be too high.", "These states are calculated without spin–orbit coupling, which would split Te 5p, Th 5f, Th 6d and Tl 6p.", "The remaining notes are on the crystal's structure and ground state.", "r²SCAN+rVV10 puts Cu's and Ag's filled d levels too high, so such a compound's gap is typically 0.6 to 1.1 eV too narrow, and can close."], "values": {"filled_shells": {"Tl 6s": {"electrons_per_atom": 1.9, "centre_eV": -5.34, "lower_mark_eV": -6.4, "upper_mark_eV": -2.0}, "Tl 6p": {"electrons_per_atom": 1.0, "centre_eV": null, "lower_mark_eV": null, "upper_mark_eV": -1.2}, "Cu 3d": {"electrons_per_atom": 9.8, "centre_eV": -2.29, "lower_mark_eV": -3.3, "upper_mark_eV": -1.1}, "Th 6d": {"electrons_per_atom": 2.5, "centre_eV": null, "lower_mark_eV": null, "upper_mark_eV": -1.2}, "Th 5f": {"electrons_per_atom": 0.6, "centre_eV": -1.55, "lower_mark_eV": -4.5, "upper_mark_eV": -0.5}, "Te 5s": {"electrons_per_atom": 1.7, "centre_eV": -11.18, "lower_mark_eV": -11.9, "upper_mark_eV": -8.4}, "Te 5p": {"electrons_per_atom": 4.5, "centre_eV": -2.71, "lower_mark_eV": -4.9, "upper_mark_eV": -0.8}}, "shares_within_0.3_eV_of_the_valence_band_top_percent": {"Te 5p": 53, "Cu 3d": 32, "Th 6d": 4, "Th 5f": 4, "Tl 6p": 3, "Tl 6s": 2, "the rest": 2}, "shares_within_0.3_eV_of_the_conduction_band_bottom_percent": {"Th 6d": 55, "Tl 6p": 18, "Te 5p": 10, "Th 5f": 5, "Cu 3d": 3, "Te 5s": 1, "the rest": 9}, "shares_of_the_highest_filled_state_percent": {"Te 5p": 60, "Cu 3d": 32, "Th 5f": 4, "Tl 6p": 2, "the rest": 1}, "shares_of_the_lowest_empty_state_percent": {"Th 6d": 78, "Te 5p": 8, "Tl 6p": 4, "Cu 3d": 1, "Te 5s": 1, "the rest": 7}}, "structure": {"cell": {"a": 15.745, "b": 4.329, "c": 8.372, "beta": 109.65}, "sites": [["Tl", "4i", 0.1382, 0, 0.5631], ["Cu", "4i", 0.3147, 0, 0.0034], ["Th", "2a", 0, 0, 0], ["Te", "4i", 0.2071, 0, 0.1919], ["Te", "4i", 0.4738, 0, 0.2468]], "relaxed_in": "r²SCAN+rVV10", "starting_structure": "a calculated one from the Alexandria database"}, "ground_state": {"method": "r²SCAN+rVV10", "program": "our DFT code", "energy_above_hull_meV_per_atom": 15, "magnetic_order": "none"}, "notes_on_the_results": {"notes": ["Part of Tl 6p lies far down, among the s bands, which pull its lower mark down to −11.3 eV, and can pull its centre too, which comes out at −4.38 eV, so neither is given as a value.", "Part of Th 6d lies far down, among the s bands, which pull its lower mark down to −9.9 eV, and can pull its centre too, which comes out at −3.40 eV, so neither is given as a value.", "Energies are from the valence-band top, and states are counted down to −12 eV, or −17 for Tl 6s, Tl 6p, Th 6d, Te 5s and Te 5p. A shell may have gaps between its marks, so its centre is a mean and needn't be a level. Weight in a distant band can pull a mark far out, and the centre too."]}, "run_times": {"this_property": ["Our DFT code, r²SCAN+rVV10 single point with density of states (9 atoms, 196 k-points, 1,183-point k-mesh for the density of states): 66 s on 16 vCPUs (Intel Xeon)."]}}